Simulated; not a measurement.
{"formula": "AgGa14Al", "space_group": "P4/mmm", "property": "orbital make-up of the electronic states", "method": {"name": "r²SCAN, with Löwdin's projections of the states", "program": "our DFT code", "known_error": "In our tests on 61 crystals, our DFT code and VASP agreed within 0.05 eV on a centre and 1 point on a share nine times in ten, but another choice of orbitals often changes a share by 10 to 60% of itself, and typically moves a centre by 0.1 eV, or by 0.3 for an early metal's d and 0.7 for a metal's p."}, "notes": ["Our DFT code projects the states on free atoms' orbitals, made orthogonal by Löwdin's method, and our own script averages over energy, so counts and shares are approximate.", "A shell's centre is the mean energy of the middle 80% of its filled states, over all its element's atoms, and its marks are the means around their 10% and 90% points. Its count includes its share of the bonds, so a formally empty shell has one too.", "Energies are from the Fermi level, and states are counted down to −12 eV, or −17 for Ga 4s, Ga 4p and Al 3p. A shell may have gaps between its marks, so its centre is a mean and needn't be a level. Weight in a distant band can pull a mark far out, and the centre too.", "Densities of states are of both spins, and are converged to about 5%, except beside narrow peaks and in dips. Those at the Fermi level are averaged over about 0.1 eV, so beside a steep edge they take in its tail.", "The rest of the states lies in shells that aren't named, such as most elements' outer s, or in no orbital, as between the atoms. Most metals' empty p shells aren't projected on, so their neighbours' counts and shares take in part of that weight."], "values": {"filled_shells": {"Ag 4d": {"electrons_per_atom": 9.7, "centre_eV": -5.45, "lower_mark_eV": -6.5, "upper_mark_eV": -4.0}, "Ga 4s": {"electrons_per_atom": 1.2, "centre_eV": -5.29, "lower_mark_eV": -10.1, "upper_mark_eV": -1.0}, "Ga 4p": {"electrons_per_atom": 1.8, "centre_eV": -4.52, "lower_mark_eV": -9.5, "upper_mark_eV": -0.8}, "Al 3p": {"electrons_per_atom": 1.8, "centre_eV": -5.01, "lower_mark_eV": -9.8, "upper_mark_eV": -0.9}}, "states_at_the_fermi_level_per_eV_per_atom": 0.33, "mean_states_per_eV_per_atom_in_ranges_from_the_fermi_level": {"−1.5 to 0 eV": 0.35, "−0.3 to 0 eV": 0.32, "0 to 0.3 eV": 0.36, "0 to 1.5 eV": 0.37}, "shares_at_the_fermi_level_percent": {"Ga 4p": 58, "Ga 4s": 31, "Al 3p": 4, "Ag 4d": 1, "the rest": 6}, "states_at_the_fermi_level_per_eV_per_atom_of_its_element": {"Ag 4d": 0.062, "Ga 4s": 0.11, "Ga 4p": 0.22, "Al 3p": 0.21}}, "structure": {"cell": {"a": 5.8, "c": 8.364}, "sites": [["Ag", "1a", 0, 0, 0], ["Ga", "1b", 0, 0, 0.5], ["Ga", "1d", 0.5, 0.5, 0.5], ["Ga", "2e", 0, 0.5, 0.5], ["Ga", "2f", 0, 0.5, 0], ["Ga", "8r", 0.2514, 0.2514, 0.2462], ["Al", "1c", 0.5, 0.5, 0]], "relaxed_in": "r²SCAN", "starting_structure": "a calculated one from the Alexandria database"}, "ground_state": {"method": "r²SCAN", "program": "our DFT code", "energy_above_hull_meV_per_atom": 135, "magnetic_order": "none"}, "notes_on_the_results": {"notes": ["Within 1.5 eV of the Fermi level the density of states, per eV and atom and averaged over about 0.1 eV, is highest (0.41) at −0.75 eV. Within 1.5 eV of the Fermi level it is lowest (0.30) at −0.40 eV."]}, "run_times": {"this_property": ["Our DFT code, r²SCAN single point with density of states (16 atoms, 180 k-points, 1,152-point k-mesh for the density of states): 45 s on 16 vCPUs (Intel Xeon)."]}}